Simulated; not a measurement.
{"material": "amorphous SiO₂/largely crystalline HfO₂ with an oxide layer of 50% Ce and 50% Nb", "family": "dipole layers between amorphous silica and largely crystalline hafnia", "design": {"dopant": "Nb", "codopant": "Ce", "share": 50}, "added_cations_1e14_per_cm2": {"Ce": 3.63, "Nb": 3.63}, "method": "Learned potentials made this structure. NEP89 quenched the two films, and PET-MAD relaxed them, and then, with every mass set to 25 u, melted the middle of the stack at 5000 K, held it at 3200 K for 4.5 ps, cooled it to 1400 K in 9 ps and then to 100 K, and relaxed it. r²SCAN at 500 eV (PAW, Γ point, dipole correction) then relaxed it for up to 12 steps, towards 0.12 eV/Å. Atoms tagged 0 stayed where the potentials put them, and those tagged 2 moved as one body. The undoped stacks' and crystalline oxides' values were calculated beforehand in the DFT code, with the same PAW files. A threshold shift is the vacuum step of a blank, which is the same stack with a layer of HfO₂, less this stack's.", "check_against_measurements": "This method missed its check: for six elements, differences between mean shifts were 0.32 V off, where 0.25 was allowed and predicting no change gives 0.44. That supports a large change's direction, and not its size. The other quantities are unchecked. No measured shift was compared for Ce. No measured shift was compared for Nb.", "limits": "There is no silicon channel, gate metal or fixed charge, and the layer was put at the interface by hand. The potentials have no explicit long-range electrostatics. PET-MAD's energies favour large dipoles more than r²SCAN's do, so it probably exaggerates differences between layers. The slab's free faces can set its gap. The melt's height is fixed by an assumed volume for each oxide, which the added thickness mostly repeats.", "note": "This is one small glass. Its step scatters from glass to glass by 0.6 to 1.2 V, depending on the layer, so only the mean of many is a prediction. A state's shares are as the DFT code divides it among the atoms, and another division would give other shares.", "zero_of_the_shifts": "The blank only adds HfO₂ to HfO₂, which should shift nothing, yet its vacuum step lies 0.26 ± 0.05 V from that of the stack with no layer, for an unknown cause. So the zero of these shifts is unsure by about that much, and those from the blank were mostly more negative than the measured ones.", "threshold_shift_of_all_cells_V": {"mean": -0.477, "standard_error": 0.052, "cells": 123, "mean_from_the_stack_with_no_layer": -0.204}, "r2SCAN": {"vacuum_step_hafnia_less_silica_eV": -0.601, "slab_gap_eV": 1.277, "highest_filled_state_shares": {"O": 0.95, "Si": 0.0, "Hf": 0.04, "Ce": 0.0, "Nb": 0.0}, "lowest_empty_state_shares": {"O": 0.04, "Si": 0.0, "Hf": 0.0, "Ce": 0.95, "Nb": 0.0}, "threshold_shift_V": -0.69, "largest_force_left_eV_per_angstrom": 0.096, "dopants": {"Ce": {"effective_coordination_number": 4.71, "oxygen_bond_angstrom": 2.229, "share_of_its_oxygens_on_Si": 0.16, "share_of_its_oxygens_on_Hf": 0.68}, "Nb": {"effective_coordination_number": 4.89, "oxygen_bond_angstrom": 1.933, "share_of_its_oxygens_on_Si": 0.33, "share_of_its_oxygens_on_Hf": 0.44}}, "Si_O_Si_bridges": 43, "oxygens_on_one_Si": 10, "O_O_bonds": 0}, "structure_from_the_learned_potentials": {"cell_angstrom": [10.5, 10.5, 30.0], "elements": "O Si O Si O O O Si Si Si Si O O O O O O O Si O O O O O O O O Si Si O O O Si Si Si Si O O O O O Si O Si Si O O Si O O O Si Si Si O O Si O O O O O O O O O O Si Si O O Si O O O Hf Hf O O O O Hf Hf O O Hf O O O Hf Hf O Hf O O O O O O Hf Hf Hf O Hf Hf O O O O O O O O O Hf Hf Hf O O O O Hf Hf O O O Hf O O Hf O Hf Hf O Hf O O O O Hf O O O O O O O O O O O O O O O O O O O O Ce O Ce Nb Ce O Nb Nb Nb Ce", "tags": "00011100100010000111001100100010110000110000111000011111110011111011111012211122112222122111112111222211121111111112222122222211112121212212222211111111111111111111111111", "positions_angstrom": [[5.39, 8.342, 5.978], [2.246, 3.444, 6.062], [2.34, 6.485, 8.046], [2.19, 8.656, 11.766], [9.114, 5.225, 10.834], [2.052, 0.974, 14.539], [1.194, 2.421, 5.344], [0.856, 8.887, 6.56], [7.822, 4.464, 10.218], [4.861, 2.137, 6.676], [2.404, 6.354, 6.417], [0.125, 1.775, 7.669], [9.713, 10.187, 10.491], [1.341, 10.381, 6.123], [5.27, 7.155, 8.293], [6.27, 3.005, 6.688], [5.158, 4.375, 8.537], [4.045, 5.009, 11.93], [1.317, 0.378, 15.892], [6.19, 9.282, 13.035], [3.773, 2.955, 5.769], [7.704, 4.504, 8.572], [1.101, 9.278, 15.88], [6.257, 4.426, 13.413], [3.962, 6.274, 6.048], [1.108, 8.76, 8.158], [2.426, 7.934, 10.328], [6.443, 4.4, 7.541], [5.823, 9.786, 6.592], [7.312, 9.922, 6.003], [7.222, 0.446, 10.449], [1.628, 7.661, 5.822], [5.61, 5.318, 12.223], [6.789, 1.859, 11.11], [0.986, 2.712, 8.649], [5.941, 8.342, 9.149], [6.418, 5.698, 6.549], [5.719, 9.681, 8.22], [1.646, 10.144, 11.478], [1.349, 7.83, 12.842], [4.353, 1.982, 8.227], [0.433, 1.247, 6.166], [5.031, 0.62, 6.118], [8.786, 10.09, 6.555], [0.472, 0.628, 10.954], [5.193, 8.46, 10.561], [7.302, 2.533, 16.928], [1.553, 7.498, 9.059], [9.752, 8.802, 6.292], [9.444, 0.815, 5.704], [1.853, 4.984, 5.727], [2.742, 4.181, 11.494], [0.127, 5.203, 10.267], [5.213, 8.364, 12.163], [1.183, 1.629, 9.882], [2.449, 3.026, 12.586], [6.569, 2.886, 13.968], [5.413, 2.454, 10.491], [0.121, 3.906, 9.296], [8.699, 10.322, 8.171], [7.551, 8.491, 9.57], [6.507, 5.157, 10.879], [10.404, 1.268, 15.616], [0.275, 6.646, 9.56], [3.111, 3.555, 10.04], [2.088, 3.343, 7.661], [1.364, 5.031, 11.321], [8.297, 9.975, 9.689], [4.505, 3.12, 9.346], [7.945, 2.924, 10.704], [6.511, 1.848, 12.699], [5.295, 6.881, 6.692], [7.385, 5.74, 16.708], [7.767, 0.498, 24.652], [7.438, 9.248, 22.838], [5.308, 5.773, 20.208], [7.494, 0.154, 19.352], [0.838, 9.355, 18.816], [10.207, 0.503, 24.601], [4.91, 9.254, 22.642], [8.087, 2.764, 14.546], [1.979, 5.971, 20.493], [1.076, 3.998, 23.127], [2.516, 3.997, 24.654], [4.957, 7.503, 24.6], [8.912, 5.748, 24.227], [5.829, 3.915, 20.944], [7.766, 3.998, 24.656], [2.189, 2.248, 22.839], [10.187, 2.359, 20.54], [7.553, 7.434, 18.289], [3.482, 4.796, 19.729], [7.763, 4.119, 18.202], [3.666, 0.406, 20.73], [2.516, 0.497, 24.653], [9.046, 0.571, 20.53], [6.037, 9.188, 18.985], [0.913, 2.134, 18.98], [7.439, 2.25, 22.84], [3.661, 5.748, 24.228], [3.662, 9.247, 24.227], [6.326, 4.0, 23.128], [5.329, 6.915, 18.152], [0.934, 7.765, 17.453], [10.219, 9.289, 20.522], [2.188, 9.248, 22.839], [0.989, 0.455, 20.948], [3.087, 7.764, 16.83], [3.503, 3.687, 16.7], [0.99, 4.084, 20.936], [3.655, 8.712, 12.558], [2.132, 0.869, 17.159], [8.534, 0.428, 17.608], [4.923, 0.152, 16.762], [4.969, 2.039, 20.487], [1.075, 0.498, 23.128], [8.912, 2.249, 24.229], [10.207, 4.004, 24.598], [10.161, 2.255, 22.643], [0.834, 7.597, 21.014], [7.767, 7.498, 24.653], [1.076, 7.498, 23.125], [8.912, 9.248, 24.228], [2.516, 7.497, 24.651], [10.16, 9.257, 22.642], [10.16, 5.757, 22.642], [4.654, 9.012, 20.554], [9.45, 7.291, 17.435], [3.606, 7.228, 20.58], [5.119, 2.253, 17.12], [2.189, 5.747, 22.839], [2.258, 0.456, 19.197], [6.326, 7.498, 23.127], [1.379, 6.1, 18.596], [6.325, 0.498, 23.127], [8.518, 8.726, 19.587], [7.439, 5.747, 22.841], [10.207, 7.503, 24.598], [6.074, 7.52, 21.03], [3.661, 2.247, 24.229], [4.911, 2.254, 22.645], [4.956, 4.002, 24.6], [4.957, 0.5, 24.599], [4.91, 5.757, 22.644], [5.045, 8.106, 15.326], [5.46, 2.666, 15.126], [3.646, 5.784, 14.774], [7.773, 10.473, 14.968], [6.215, 0.434, 21.038], [9.557, 4.271, 17.151], [0.333, 3.783, 14.388], [8.072, 7.434, 14.524], [6.879, 8.665, 16.772], [3.642, 2.141, 18.862], [0.005, 1.549, 12.242], [7.33, 5.759, 19.405], [0.854, 6.577, 15.726], [5.665, 4.128, 17.958], [5.615, 6.868, 12.647], [6.135, 1.628, 18.883], [4.998, 5.549, 16.338], [8.663, 3.156, 19.684], [2.596, 7.564, 14.646], [4.79, 8.878, 17.293], [9.391, 5.646, 15.655], [3.554, 9.354, 18.76], [6.898, 8.743, 14.799], [8.504, 1.348, 15.979], [1.04, 2.341, 13.644], [2.092, 3.749, 18.169]]}, "structure_after_r2SCAN": {"cell_angstrom": [10.5, 10.5, 30.0], "elements": "O Si O Si O O O Si Si Si Si O O O O O O O Si O O O O O O O O Si Si O O O Si Si Si Si O O O O O Si O Si Si O O Si O O O Si Si Si O O Si O O O O O O O O O O Si Si O O Si O O O Hf Hf O O O O Hf Hf O O Hf O O O Hf Hf O Hf O O O O O O Hf Hf Hf O Hf Hf O O O O O O O O O Hf Hf Hf O O O O Hf Hf O O O Hf O O Hf O Hf Hf O Hf O O O O Hf O O O O O O O O O O O O O O O O O O O O Ce O Ce Nb Ce O Nb Nb Nb Ce", "tags": "00011100100010000111001100100010110000110000111000011111110011111011111012211122112222122111112111222211121111111112222122222211112121212212222211111111111111111111111111", "positions_angstrom": [[5.39, 8.342, 5.978], [2.246, 3.444, 6.062], [2.34, 6.485, 8.046], [2.186, 8.654, 11.75], [9.114, 5.222, 10.836], [2.066, 0.865, 14.456], [1.194, 2.421, 5.344], [0.856, 8.887, 6.56], [7.821, 4.462, 10.219], [4.861, 2.137, 6.676], [2.404, 6.354, 6.417], [0.125, 1.775, 7.669], [9.715, 10.164, 10.483], [1.341, 10.381, 6.123], [5.27, 7.155, 8.293], [6.27, 3.005, 6.688], [5.158, 4.375, 8.537], [4.04, 4.965, 11.928], [1.324, 0.302, 15.816], [6.188, 9.266, 13.006], [3.773, 2.955, 5.769], [7.704, 4.504, 8.572], [1.065, 9.206, 15.812], [6.262, 4.408, 13.402], [3.962, 6.274, 6.048], [1.108, 8.76, 8.158], [2.435, 7.932, 10.317], [6.443, 4.4, 7.541], [5.823, 9.786, 6.592], [7.312, 9.922, 6.003], [7.222, 0.444, 10.428], [1.628, 7.661, 5.822], [5.598, 5.298, 12.216], [6.79, 1.853, 11.092], [0.986, 2.712, 8.649], [5.941, 8.342, 9.149], [6.418, 5.698, 6.549], [5.719, 9.681, 8.22], [1.65, 10.142, 11.461], [1.331, 7.822, 12.812], [4.353, 1.982, 8.227], [0.433, 1.247, 6.166], [5.031, 0.62, 6.118], [8.786, 10.09, 6.555], [0.466, 0.615, 10.941], [5.191, 8.451, 10.555], [7.284, 2.446, 16.866], [1.553, 7.498, 9.059], [9.752, 8.802, 6.292], [9.444, 0.815, 5.704], [1.853, 4.984, 5.727], [2.731, 4.147, 11.488], [0.128, 5.202, 10.268], [5.198, 8.348, 12.157], [1.175, 1.621, 9.876], [2.426, 2.978, 12.56], [6.571, 2.857, 13.941], [5.42, 2.46, 10.48], [0.121, 3.906, 9.296], [8.699, 10.322, 8.171], [7.551, 8.484, 9.564], [6.505, 5.154, 10.878], [10.438, 1.227, 15.556], [0.277, 6.644, 9.56], [3.102, 3.54, 10.027], [2.088, 3.343, 7.661], [1.366, 5.019, 11.318], [8.299, 9.965, 9.685], [4.504, 3.12, 9.342], [7.947, 2.922, 10.701], [6.501, 1.824, 12.675], [5.295, 6.881, 6.692], [7.385, 5.609, 16.609], [7.75, 0.389, 24.575], [7.422, 9.139, 22.762], [5.286, 5.663, 20.142], [7.487, 0.069, 19.281], [0.832, 9.253, 18.744], [10.19, 0.394, 24.524], [4.893, 9.145, 22.566], [8.086, 2.737, 14.512], [1.953, 5.88, 20.424], [1.059, 3.889, 23.051], [2.499, 3.888, 24.577], [4.94, 7.393, 24.524], [8.895, 5.639, 24.151], [5.8, 3.81, 20.86], [7.75, 3.889, 24.58], [2.172, 2.139, 22.763], [10.183, 2.249, 20.467], [7.547, 7.35, 18.255], [3.455, 4.71, 19.609], [7.77, 4.016, 18.134], [3.652, 0.3, 20.652], [2.5, 0.388, 24.577], [9.039, 0.479, 20.45], [6.041, 9.099, 18.905], [0.895, 2.022, 18.894], [7.422, 2.14, 22.764], [3.644, 5.638, 24.152], [3.645, 9.137, 24.151], [6.309, 3.89, 23.052], [5.328, 6.84, 18.054], [0.905, 7.673, 17.4], [10.211, 9.197, 20.457], [2.172, 9.139, 22.762], [0.983, 0.349, 20.869], [3.055, 7.694, 16.764], [3.493, 3.6, 16.641], [1.0, 3.97, 20.83], [3.642, 8.702, 12.543], [2.163, 0.77, 17.082], [8.546, 0.361, 17.543], [4.98, 0.067, 16.708], [4.959, 1.926, 20.423], [1.058, 0.389, 23.052], [8.896, 2.139, 24.152], [10.19, 3.894, 24.521], [10.144, 2.146, 22.567], [0.819, 7.494, 20.93], [7.75, 7.389, 24.576], [1.059, 7.389, 23.049], [8.895, 9.139, 24.151], [2.499, 7.387, 24.575], [10.143, 9.148, 22.565], [10.143, 5.648, 22.566], [4.655, 8.905, 20.482], [9.432, 7.175, 17.362], [3.594, 7.122, 20.505], [5.098, 2.153, 17.066], [2.172, 5.637, 22.762], [2.252, 0.345, 19.126], [6.309, 7.389, 23.051], [1.357, 6.006, 18.518], [6.308, 0.388, 23.05], [8.518, 8.643, 19.512], [7.422, 5.638, 22.765], [10.19, 7.394, 24.522], [6.073, 7.415, 20.927], [3.644, 2.138, 24.153], [4.894, 2.145, 22.568], [4.94, 3.893, 24.524], [4.94, 0.39, 24.523], [4.893, 5.648, 22.567], [5.028, 8.085, 15.269], [5.449, 2.627, 15.081], [3.673, 5.727, 14.739], [7.791, 10.422, 14.929], [6.203, 0.323, 20.959], [9.563, 4.152, 17.087], [0.345, 3.734, 14.38], [8.068, 7.378, 14.448], [6.898, 8.551, 16.704], [3.628, 2.054, 18.798], [-0.013, 1.528, 12.227], [7.31, 5.651, 19.314], [0.843, 6.514, 15.652], [5.658, 4.039, 17.886], [5.579, 6.847, 12.642], [6.137, 1.552, 18.82], [5.033, 5.431, 16.259], [8.675, 3.07, 19.614], [2.578, 7.525, 14.611], [4.794, 8.787, 17.22], [9.375, 5.55, 15.58], [3.556, 9.249, 18.684], [6.915, 8.697, 14.753], [8.521, 1.3, 15.936], [1.034, 2.28, 13.632], [2.075, 3.647, 18.115]]}, "run_times": ["melt and quench of 2 cells with the learned potential PET-MAD, 64 runs (170 atoms): 2,594 to 6,460 s each on 4 vCPUs (AMD EPYC, Intel Xeon).", "r²SCAN relaxation, 128 runs (170 atoms): 470 to 13,228 s each on 16 vCPUs (AMD EPYC, Intel Xeon).", "HSE06 single point, 4 runs (170 atoms): 803 to 1,091 s each on 16 vCPUs (AMD EPYC)."]}